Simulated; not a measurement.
{"series": "Crystals in P2_13 with 4 Pd and 4 X in the primitive cell: Hall coefficients", "what_changes": "the element X, and at times its site or the structure's type", "about": "These values are gathered from the members' own records, and the series may have further members that aren't given here. A pair of members is compared in the methods that have both. The methods disagree on it if two put it in opposite orders, each by more than any stated margin, and it's otherwise too close to tell if one is within that margin. Signs are counted likewise. A percentage is null where the mean size is within the margin. Agreement between methods doesn't show that they're right.", "quantities": [{"quantity": "the mean weak-field Hall coefficient at 295 K, for equal mean free paths, in 1e-10 m³/C", "methods_and_checks": ["Plane-wave PAW DFT, on perfect crystals at zero pressure, some of which may really be disordered, or stable only at another pressure or temperature. The main method is r²SCAN. Every method takes the main one's 0 K lattice. The transport is semiclassical, and the scattering isn't calculated: all states are assumed to have equal paths. The mean is a third of the Hall tensor's trace, and is negative for electrons. Our Hall coefficients missed their lab check, which was fixed beforehand for equal paths. In 15 nonmagnetic compounds at room temperature, two of them silicides and none an aluminide, the main method's differed from the measured ones by a median 59%, with one sign wrong, and 5 of 14 elements' signs were wrong too. For equal times the compounds' differed by 57%, with no sign wrong. With the phonons' own scattering they differed by 39%, with no sign wrong, in the 14 that gave a value. Most of the measurements are of films or were read off figures, and three doubtful ones were left out. Other studies of three of our worst misses, which we looked for only afterwards, differ from those used by up to tenfold and lie nearer to ours, so these figures may overstate our errors up to twofold."], "members": [{"member": "PdAl (P2_13)", "r²SCAN": 7.16, "PBEsol": 7.51, "LAK": 6.77, "HSE06": 7.21, "r²SCAN with spin–orbit coupling": 7.08}, {"member": "PdGa (P2_13)", "r²SCAN": 6.02, "PBEsol": 6.29, "LAK": 5.78, "HSE06": 6.02, "r²SCAN with spin–orbit coupling": 6.07}, {"member": "PdHg (P2_13)", "r²SCAN": -1.37, "PBEsol": -0.788, "LAK": -1.81, "HSE06": -0.966, "r²SCAN with spin–orbit coupling": -1.51}], "agreement": {"margin": 0.05, "all methods": {"on_each_member's_sign": {"agree": 3, "disagree": 0}, "on_each_pair's_order": {"agree": 3, "disagree": 0}}, "PBEsol against r²SCAN": {"on_each_member's_sign": {"agree": 3, "disagree": 0}, "on_each_pair's_order": {"agree": 3, "disagree": 0}, "mean_difference": 0.401, "mean_absolute_difference_as_percent_of_the_mean_size": 8.3, "mean_absolute_difference_in_changes_between_members_as_percent_of_their_mean_size": 3.7}, "LAK against r²SCAN": {"on_each_member's_sign": {"agree": 3, "disagree": 0}, "on_each_pair's_order": {"agree": 3, "disagree": 0}, "mean_difference": -0.357, "mean_absolute_difference_as_percent_of_the_mean_size": 7.4, "mean_absolute_difference_in_changes_between_members_as_percent_of_their_mean_size": 2.3}, "HSE06 against r²SCAN": {"on_each_member's_sign": {"agree": 3, "disagree": 0}, "on_each_pair's_order": {"agree": 3, "disagree": 0}, "mean_difference": 0.151, "mean_absolute_difference_as_percent_of_the_mean_size": 3.1, "mean_absolute_difference_in_changes_between_members_as_percent_of_their_mean_size": 4.7}, "r²SCAN with spin–orbit coupling against r²SCAN": {"on_each_member's_sign": {"agree": 3, "disagree": 0}, "on_each_pair's_order": {"agree": 3, "disagree": 0}, "mean_difference": -0.0567, "mean_absolute_difference_as_percent_of_the_mean_size": 1.9, "mean_absolute_difference_in_changes_between_members_as_percent_of_their_mean_size": 2.2}}}, {"quantity": "the mean weak-field Hall coefficient at 295 K, for equal relaxation times, in 1e-10 m³/C", "methods_and_checks": ["Plane-wave PAW DFT, on perfect crystals at zero pressure, some of which may really be disordered, or stable only at another pressure or temperature. The main method is r²SCAN. Every method takes the main one's 0 K lattice. The transport is semiclassical, and the scattering isn't calculated: all states are assumed to have equal times. The mean is a third of the Hall tensor's trace, and is negative for electrons. Our Hall coefficients missed their lab check, which was fixed beforehand for equal paths. In 15 nonmagnetic compounds at room temperature, two of them silicides and none an aluminide, the main method's differed from the measured ones by a median 59%, with one sign wrong, and 5 of 14 elements' signs were wrong too. For equal times the compounds' differed by 57%, with no sign wrong. With the phonons' own scattering they differed by 39%, with no sign wrong, in the 14 that gave a value. Most of the measurements are of films or were read off figures, and three doubtful ones were left out. Other studies of three of our worst misses, which we looked for only afterwards, differ from those used by up to tenfold and lie nearer to ours, so these figures may overstate our errors up to twofold."], "members": [{"member": "PdAl (P2_13)", "r²SCAN": 2.36, "PBEsol": 2.69, "LAK": 2.19, "HSE06": 1.84, "r²SCAN with spin–orbit coupling": 2.29}, {"member": "PdGa (P2_13)", "r²SCAN": 3.41, "PBEsol": 4.03, "LAK": 2.86, "HSE06": 2.9, "r²SCAN with spin–orbit coupling": 3.45}, {"member": "PdHg (P2_13)", "r²SCAN": -0.733, "PBEsol": -0.313, "LAK": -0.987, "HSE06": -0.218, "r²SCAN with spin–orbit coupling": -0.754}], "agreement": {"margin": 0.05, "all methods": {"on_each_member's_sign": {"agree": 3, "disagree": 0}, "on_each_pair's_order": {"agree": 3, "disagree": 0}}, "PBEsol against r²SCAN": {"on_each_member's_sign": {"agree": 3, "disagree": 0}, "on_each_pair's_order": {"agree": 3, "disagree": 0}, "mean_difference": 0.457, "mean_absolute_difference_as_percent_of_the_mean_size": 21.1, "mean_absolute_difference_in_changes_between_members_as_percent_of_their_mean_size": 7.0}, "LAK against r²SCAN": {"on_each_member's_sign": {"agree": 3, "disagree": 0}, "on_each_pair's_order": {"agree": 3, "disagree": 0}, "mean_difference": -0.325, "mean_absolute_difference_as_percent_of_the_mean_size": 15.0, "mean_absolute_difference_in_changes_between_members_as_percent_of_their_mean_size": 9.2}, "HSE06 against r²SCAN": {"on_each_member's_sign": {"agree": 3, "disagree": 0}, "on_each_pair's_order": {"agree": 3, "disagree": 0}, "mean_difference": -0.172, "mean_absolute_difference_as_percent_of_the_mean_size": 23.8, "mean_absolute_difference_in_changes_between_members_as_percent_of_their_mean_size": 25.0}, "r²SCAN with spin–orbit coupling against r²SCAN": {"on_each_member's_sign": {"agree": 3, "disagree": 0}, "on_each_pair's_order": {"agree": 3, "disagree": 0}, "mean_difference": -0.017, "mean_absolute_difference_as_percent_of_the_mean_size": 2.0, "mean_absolute_difference_in_changes_between_members_as_percent_of_their_mean_size": 2.7}}}, {"quantity": "the mean weak-field Hall coefficient at 295 K, for the phonons' own scattering, in 1e-10 m³/C", "methods_and_checks": ["Plane-wave PAW DFT, on perfect crystals at zero pressure, some of which may really be disordered, or stable only at another pressure or temperature. The main method is r²SCAN. The linearised Boltzmann equation was solved at 295 K, at each functional's own 0 K lattice and without spin–orbit coupling, with harmonic phonons and their couplings from density-functional perturbation theory. It leaves out thermal expansion, anharmonicity, defects and all other scattering. The mean is a third of the Hall tensor's trace, and is negative for electrons. Our Hall coefficients missed their lab check, which was fixed beforehand for equal paths. In 15 nonmagnetic compounds at room temperature, two of them silicides and none an aluminide, the main method's differed from the measured ones by a median 59%, with one sign wrong, and 5 of 14 elements' signs were wrong too. For equal times the compounds' differed by 57%, with no sign wrong. With the phonons' own scattering they differed by 39%, with no sign wrong, in the 14 that gave a value. Most of the measurements are of films or were read off figures, and three doubtful ones were left out. Other studies of three of our worst misses, which we looked for only afterwards, differ from those used by up to tenfold and lie nearer to ours, so these figures may overstate our errors up to twofold."], "members": [{"member": "PdAl (P2_13)", "r²SCAN": 0.893}, {"member": "PdGa (P2_13)", "r²SCAN": 1.58}]}, {"quantity": "the transverse magnetoresistance at 295 K, in 10 T and for a path of 10 nm, in %", "methods_and_checks": ["Plane-wave PAW DFT, on perfect crystals at zero pressure, some of which may really be disordered, or stable only at another pressure or temperature. The main method is r²SCAN. Every method takes the main one's 0 K lattice. The transport is semiclassical, and the scattering isn't calculated: all states are assumed to have equal paths. It's a mean over three axes at right angles, and has no lab check."], "members": [{"member": "PdAl (P2_13)", "r²SCAN": 1.7, "PBEsol": 1.7, "LAK": 1.7, "HSE06": 1.7, "r²SCAN with spin–orbit coupling": 2.3}, {"member": "PdGa (P2_13)", "r²SCAN": 1.7, "PBEsol": 1.7, "LAK": 1.7, "HSE06": 1.7, "r²SCAN with spin–orbit coupling": 2.4}, {"member": "PdHg (P2_13)", "r²SCAN": 2.5, "PBEsol": 2.6, "LAK": 2.5, "HSE06": 2.6, "r²SCAN with spin–orbit coupling": 3.4}], "agreement": {"margin": 0.01, "all methods": {"on_each_member's_sign": {"agree": 3, "disagree": 0}, "on_each_pair's_order": {"agree": 2, "disagree": 0, "too_close_to_tell": 1}}, "PBEsol against r²SCAN": {"on_each_member's_sign": {"agree": 3, "disagree": 0}, "on_each_pair's_order": {"agree": 2, "disagree": 0, "too_close_to_tell": 1}, "mean_difference": 0.0333, "mean_absolute_difference_as_percent_of_the_mean_size": 1.7, "mean_absolute_difference_in_changes_between_members_as_percent_of_their_mean_size": 12.5}, "LAK against r²SCAN": {"on_each_member's_sign": {"agree": 3, "disagree": 0}, "on_each_pair's_order": {"agree": 2, "disagree": 0, "too_close_to_tell": 1}, "mean_difference": 0.0, "mean_absolute_difference_as_percent_of_the_mean_size": 0.0, "mean_absolute_difference_in_changes_between_members_as_percent_of_their_mean_size": 0.0}, "HSE06 against r²SCAN": {"on_each_member's_sign": {"agree": 3, "disagree": 0}, "on_each_pair's_order": {"agree": 2, "disagree": 0, "too_close_to_tell": 1}, "mean_difference": 0.0333, "mean_absolute_difference_as_percent_of_the_mean_size": 1.7, "mean_absolute_difference_in_changes_between_members_as_percent_of_their_mean_size": 12.5}, "r²SCAN with spin–orbit coupling against r²SCAN": {"on_each_member's_sign": {"agree": 3, "disagree": 0}, "on_each_pair's_order": {"agree": 2, "disagree": 0, "too_close_to_tell": 1}, "mean_difference": 0.733, "mean_absolute_difference_as_percent_of_the_mean_size": 37.3, "mean_absolute_difference_in_changes_between_members_as_percent_of_their_mean_size": 37.5}}}]}